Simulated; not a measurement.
{"formula": "NaGaNb(PO4)3", "space_group": "R3c", "property": "spin–orbit splittings at the band edges", "method": {"name": "r²SCAN with spin–orbit coupling", "program": "dft", "known_error": "In our tests on 11 semiconductors with no atom heavier than tellurium, r²SCAN's split-off energies were typically 5% under the measured ones (in Carrier and Wei, arXiv:cond-mat/0403409), while its gaps are usually too narrow, and its spin splittings have had only one test against measurement (Sakano et al., arXiv:1205.3005)."}, "notes": ["The bands, and so the gap, were made self-consistent with spin–orbit coupling, with no atom moved.", "The remaining notes are on the crystal's structure and ground state.", "In a wide-gap oxide of Ti, V, Nb, Ta, Mo or W, the gap in r²SCAN is typically 0 to 15% below the measured edge of absorption, by our tests."], "values": {"r²SCAN_gap_without_the_coupling_eV": 3.16, "r²SCAN_gap_with_the_coupling_eV": 3.15, "valence_top_at": "Γ", "conduction_bottom_at": "Γ", "valence_spin_splitting_meV": 0, "valence_spin_splitting_coefficient_α_eV_Å": "under 0.05", "conduction_spin_splitting_meV": 0, "conduction_spin_splitting_coefficient_α_eV_Å": "under 0.05"}, "structure": {"cell": {"a": 8.578, "c": 21.887}, "sites": [["Na", "6a", 0, 0, 0.0019], ["Ga", "6a", 0, 0, 0.1423], ["Nb", "6a", 0, 0, 0.3543], ["P", "18b", 0.0103, 0.293, 0.2451], ["O", "18b", 0.0255, 0.1946, 0.9095], ["O", "18b", 0.0243, 0.2017, 0.1886], ["O", "18b", 0.1551, 0.4726, 0.9701], ["O", "18b", 0.1715, 0.4789, 0.251]], "relaxed_in": "r²SCAN", "starting_structure": "a calculated one from the Materials Project"}, "ground_state": {"method": "r²SCAN", "program": "dft", "energy_above_hull_meV_per_atom": 3, "magnetic_order": "none"}, "notes_on_the_results": {"notes": ["Without the coupling, neither edge is a threefold level that lies clear of the other bands, so no split-off energy is given.", "Spins at the valence edge: the band's two branches lie within 1 meV of each other. Near Γ they have no splitting that is linear in k, or one with a coefficient under 0.05 eV Å. The fit gives about 0.007, which is too small to be resolved here.", "Spins at the conduction edge: the band's two branches lie within 1 meV of each other. Near Γ they have no splitting that is linear in k, or one with a coefficient under 0.05 eV Å. The fit gives about 0.007, which is too small to be resolved here."]}, "run_times": {"this_property": ["r²SCAN+SOC single point with band energies (36 atoms, 3×3×3 k-mesh, with a search for the band edges over many further k-points): 2.1 min on 16 vCPUs (Intel Xeon)."]}}